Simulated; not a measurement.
{"formula": "BaSrMgSn", "space_group": "F-43m", "property": "Bader charges", "method": {"name": "r²SCAN, with Bader's analysis of the density", "program": "our DFT code", "known_error": "In our tests on over 100 crystals, our DFT code's and VASP's mean charges of an element differed by 0.01 e in the median, and by about 0.3 e at most, in perchlorates, where our DFT code's match a calculation with all the electrons."}, "notes": ["A Bader charge is not an oxidation state: in a salt it's usually smaller, and in an alloy it also counts how the atoms share the space.", "Our own script averages the atoms' charges, and gives any maximum of the density on a bond between two like atoms of a non-metal or metalloid to those atoms.", "Electrons between the atoms, as in an electride, count as an atom's unless the density has a maximum there.", "The values leave out spin–orbit coupling."], "values": {"mean_charges_e": {"Ba": 1.04, "Sr": 1.27, "Mg": -0.36, "Sn": -1.95}, "mean_basin_volumes_Å3": {"Ba": 31.4, "Sr": 23.6, "Mg": 35.2, "Sn": 55.1}}, "structure": {"cell": {"a": 8.346}, "sites": [["Ba", "4a", 0, 0, 0], ["Sr", "4b", 0.5, 0.5, 0.5], ["Mg", "4c", 0.25, 0.25, 0.25], ["Sn", "4d", 0.75, 0.75, 0.75]], "relaxed_in": "r²SCAN", "starting_structure": "a calculated one from the Alexandria database"}, "ground_state": {"method": "r²SCAN", "program": "our DFT code", "energy_above_hull_meV_per_atom": 147, "magnetic_order": "none"}, "run_times": {"this_property": ["Our DFT code, r²SCAN single point with Bader charges (4 atoms, 11×11×11 k-mesh): 12 s on 4 vCPUs (AMD EPYC)."]}}